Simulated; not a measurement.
{"formula": "CuNi3Se4", "space_group": "P-4m2", "property": "relaxed structure and formation energy", "method": {"name": "r²SCAN", "program": "dft", "known_error": "On magnetic metals in our tests, it missed measured formation enthalpies by 0.08 eV per atom and volumes by 2% on average. Its competing phases and elements may have used any of our builds. Put on one zero, their energies agreed within 0.13 meV per atom in nine of ten, but about one magnetic run in fifty ended in another state."}, "notes": ["A learned potential took the relaxation's first steps, and DFT finished it. No distortion of lower symmetry was looked for, except any that an order of spins or orbitals brings, so the crystal may be unstable against one.", "The hull is built from a list of measured and predicted phases of these elements, in the same method. Most of those were relaxed by a learned potential and then loosely by DFT, which in a few left the potential's cell as it was.", "In our tests the cohesive energies of 22 transition metals missed by 0.4 eV per atom on average, and a compound carries its elements' errors in proportion.", "The states at the Fermi level are averaged over about 0.1 eV.", "A label such as Ni1 counts that element's sites, in the structure's order.", "The formation energy is relative to fcc Cu, ferromagnetic fcc Ni and trigonal Se.", "Our list of phases has no other structure of this formula, so none was compared.", "Without a U, r²SCAN can turn an insulating sulfide or selenide with moments into a metal, as r²SCAN did GaV₄S₈ in our tests, though most such metals had no gap in HSE06 either."], "caution": "Some of these results are doubtful; see the notes after them.", "structure": {"cell": {"a": 3.775, "c": 10.706}, "sites": [["Cu", "1a", 0, 0, 0], ["Ni", "1d", 0, 0, 0.5], ["Ni", "2f", 0.5, 0.5, 0.2554], ["Se", "2g", 0, 0.5, 0.1331], ["Se", "2g", 0, 0.5, 0.6214]], "relaxed_in": "r²SCAN", "before_relaxation": {"source": "a calculated one from the Alexandria database", "space_group": "P-4m2", "cell": {"a": 3.782, "c": 10.878}, "sites": [["Cu", "1a", 0, 0, 0], ["Ni", "1d", 0, 0, 0.5], ["Ni", "2f", 0.5, 0.5, 0.2552], ["Se", "2g", 0, 0.5, 0.1336], ["Se", "2g", 0, 0.5, 0.6226]]}}, "values": {"formation_energy_eV_per_atom": -0.229, "energy_above_hull_meV_per_atom": 93, "cohesive_energy_eV_per_atom": 3.72, "band_gap_eV": 0.0, "states_at_fermi_level_per_eV_per_atom": 0.82, "unenhanced_sommerfeld_coefficient_mJ_per_K2_per_mol_of_atoms": 1.94, "density_g_per_cm3": 6.05, "volume_Å3_per_atom": 19.07, "magnetic_order": "antiferromagnetic", "kind_of_order_is_decided_in_this_method": true, "net_moment_μB_per_formula_unit": 0.0, "dimensions_of_bonding": 3, "is_polar": false, "nearest_neighbours_Å": {"Ni–Se": 2.29, "Cu–Se": 2.37}, "neighbours": {"Cu": "4 Se at 2.37 Å [CuSe₄ tetrahedron]", "Ni1": "4 Se at 2.29 Å [NiSe₄ tetrahedron]", "Ni2": "4 Se at 2.30 Å [NiSe₄ tetrahedron]", "Se1": "2 Ni at 2.30 Å and 2 Cu at 2.37 Å", "Se2": "4 Ni (2 at 2.29 and 2 at 2.30 Å)"}, "shortest_distances_of_other_pairs_Å": {"Ni–Ni": 3.74, "Cu–Cu": 3.77, "Cu–Ni": 3.82}, "lowest_mixture_of_other_formulas": [{"formula": "Ni3Se4", "space_group": "Fd-3m", "share_of_atoms": 0.875, "formation_energy_eV_per_atom": -0.368, "structure_is_from": "the Materials Project"}, {"formula": "Cu", "share_of_atoms": 0.125}], "energy_above_that_mixture_meV_per_atom": 93}, "notes_on_the_results": {"notes": ["Through its 4 Se, Cu shares corners with 4 Cu (Cu–Se–Cu 106°) and 8 Ni. Through its 4 Se, Ni1 shares corners with 12 Ni (Ni–Se–Ni 109 to 111°). Through its 4 Se, Ni2 shares corners with 4 Cu and 8 Ni (Ni–Se–Ni 109 to 111°).", "Only some starts reach its moments, and DFT often gives such a metal moments that the real one lacks, so this one's may not be real."]}, "run_times": {"relaxation_and_ground_state": ["The learned potential PET-OMat, first guess at the structure, which DFT may not use (8 atoms): 9 s on 4 vCPUs (Intel Xeon).", "r²SCAN single point, 21 runs: from 14 s (8 atoms, 288 k-points, light settings) to 2.0 min (16 atoms, 144 k-points, spin-polarised, light settings) on 4 vCPUs (AMD EPYC), summing to 20 min.", "r²SCAN single point, 5 runs (spin-polarised): from 37 s (16 atoms, 294 k-points) to 2.2 min (32 atoms, 72 k-points, light settings) on 16 vCPUs (AMD EPYC), summing to 5.2 min.", "r²SCAN relaxation, 11 runs: from 17 s (8 atoms, 256 k-points, spin-polarised, 4 steps) to 79 s (16 atoms, 128 k-points, spin-polarised, 7 steps) on 16 vCPUs (AMD EPYC), summing to 6.3 min.", "r²SCAN single point with band energies (16 atoms, 400 k-points, bands at 92 k-points, spin-polarised): 68 s on 16 vCPUs (AMD EPYC).", "Together these used 4.7 vCPU-hours."]}}